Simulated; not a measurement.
{"formula": "Ra2NiPoO6", "space_group": "R-3m", "property": "altermagnetism and spin splitting", "method": {"name": "r²SCAN+U (U = 2.4 eV on Ni)", "program": "dft", "known_error": "Its classing of a given order agreed with a second analysis for all 137 antiferromagnets in our tests, so it is as sure as the calculated order and structure."}, "notes": ["The values leave out spin–orbit coupling.", "The remaining notes are on the crystal's structure and ground state.", "Rough estimates, from structures that learned potentials relaxed, put some other structures of this formula higher, and DFT didn't calculate them.", "Nearly all the compounds of Po and Ra from which the hull is built are copies of like elements' compounds, so a missing competing phase is likelier than usual.", "In our tests on oxides of divalent Mn or Ni, the gap in r²SCAN with a U was mostly too narrow, by up to 1.8 eV.", "r²SCAN+U can choose the wrong magnetic order, or give one to a crystal that really has none."], "structure": {"cell": {"a": 6.004, "c": 29.628}, "sites": [["Ra", "6c", 0, 0, 0.125], ["Ra", "6c", 0, 0, 0.2847], ["Ni", "6c", 0, 0, 0.4067], ["Po", "3a", 0, 0, 0], ["Po", "3b", 0, 0, 0.5], ["O", "18h", 0.1534, 0.8466, 0.457], ["O", "18h", 0.1609, 0.8391, 0.0405]], "relaxed_in": "r²SCAN+U (U = 2.4 eV on Ni)", "starting_structure": "a guess, made by putting other elements into another crystal's structure, with its cell estimated from like compounds, by learned potentials and a fit to DFT's volumes"}, "values": {"is_altermagnet": false, "largest_spin_moment_within_a_sphere_μB": 1.64}, "ground_state": {"method": "r²SCAN+U", "program": "dft", "energy_above_hull_meV_per_atom": 0, "magnetic_order": "antiferromagnetic"}, "notes_on_the_results": {"notes": ["In the calculated order, spins are opposed in all of the Ni–Ni pairs at 5.53 Å and in 2/3 at 5.56 Å. The real crystal's pattern can be another.", "It isn't an altermagnet, since a translation takes one spin's atoms to the other's, which makes the two spins' bands the same at every k-point. None of the orders that were searched is one."]}}